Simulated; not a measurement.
{"formula": "HfNF", "space_group": "R-3m", "property": "electric field gradients and quadrupole couplings", "method": {"name": "r²SCAN", "program": "dft", "known_error": "In our tests on 74 crystals, 83 quadrupole couplings of various elements lay typically 10% from the measured ones, and within 25% four times in five, though small ones can be far off."}, "notes": ["The gradients are for atoms at rest. Vzz is the tensor's principal value of largest size. A coupling is the size of eQVzz/h, for the isotope's tabulated quadrupole moment Q (Stone, IAEA, INDC(NDS)-0833, 2021).", "Spin–orbit coupling is left out, which can move the gradients at and beside Hf. In our tests it moved some heavy elements' by next to nothing, and Bi's in Bi₂Se₃ by over half.", "The remaining notes are on the crystal's structure and ground state.", "The gap in r²SCAN is typically 20 to 30% too narrow, by our tests."], "structure": {"cell": {"a": 3.622, "c": 18.231}, "sites": [["Hf", "6c", 0, 0, 0.2362], ["N", "6c", 0, 0, 0.1193], ["F", "6c", 0, 0, 0.3662]], "relaxed_in": "r²SCAN", "starting_structure": "a calculated one from the Alexandria database"}, "values": {"sites": {"Hf": {"Vzz_1e21_V_per_m2": 9.68, "asymmetry": 0.0, "isotope": "177Hf", "quadrupole_coupling_size_MHz": 789, "highest_NQR_line_MHz": 169}, "N": {"Vzz_1e21_V_per_m2": -0.42, "asymmetry": 0.0, "Vzz_axis": "along c (towards a neighbouring Hf)", "isotope": "14N", "quadrupole_coupling_size_MHz": 0.21, "highest_NQR_line_MHz": 0.157}, "F": {"Vzz_1e21_V_per_m2": 2.68, "asymmetry": 0.0}}}, "ground_state": {"method": "r²SCAN", "program": "dft", "energy_above_hull_meV_per_atom": 51, "magnetic_order": "none"}, "notes_on_the_results": {"notes": ["By Löwdin's projections, N's p orbital along the axis of Vzz holds 1.44 electrons, and the two across it 1.43 each on average. These counts move charge from anions to cations, so they compare only between sites with like neighbours, and to about 0.03 electron. In our tests an imbalance of under 0.2 electron followed the gradient poorly.", "The remaining notes are on the crystal's structure and ground state.", "The crystal lies 51 meV per atom above another structure of this formula, one built by analogy with a form of ZrNF, in space group P2_1/c."]}, "run_times": {"this_property": ["r²SCAN single point with electric field gradients (6 atoms, 500 k-points): 6 s on 4 vCPUs (AMD EPYC).", "r²SCAN single point (6 atoms, 500 k-points): 8 s on 4 vCPUs (AMD EPYC).", "Together these used 56 vCPU-seconds."]}}